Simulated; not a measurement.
{"formula": "LaHf4Se8", "space_group": "R-3m", "property": "orbital make-up of the electronic states", "method": {"name": "r²SCAN+rVV10, with Löwdin's projections of the states", "program": "our DFT code", "known_error": "In our tests on 61 crystals, our DFT code and VASP agreed within 0.05 eV on a centre and 1 point on a share nine times in ten, but another choice of orbitals often changes a share by 10 to 60% of itself, and typically moves a centre by 0.1 eV, or by 0.3 for an early metal's d and 0.7 for a metal's p."}, "notes": ["Our DFT code projects the states on free atoms' orbitals, made orthogonal by Löwdin's method, and our own script averages over energy, so counts and shares are approximate.", "A shell's centre is the mean energy of the middle 80% of its filled states, over all its element's atoms, and its marks are the means around their 10% and 90% points. Its count includes its share of the bonds, so a formally empty shell has one too.", "Energies are from the Fermi level, and states are counted down to −12 eV, or −17 for La 5d, Hf 5d and Se 4p. A shell may have gaps between its marks, so its centre is a mean and needn't be a level. Weight in a distant band can pull a mark far out, and the centre too.", "Densities of states are of both spins, and are converged to about 5%, except beside narrow peaks and in dips. Those at the Fermi level are averaged over about 0.1 eV, so beside a steep edge they take in its tail.", "The rest of the states lies in shells that aren't named, such as most elements' outer s, or in no orbital, as between the atoms. Most metals' empty p shells aren't projected on, so their neighbours' counts and shares take in part of that weight.", "The d shell of La is wide enough to take in part of the neighbours' states, so its weight in the filled states and at the Fermi level can be too high.", "The f shell of La is empty in the free atom, so its count is mixed in from other states, and its weight in the filled states and at the Fermi level depends much on the projection.", "These states are calculated without spin–orbit coupling, which would split Hf 5d and Se 4p."], "values": {"filled_shells": {"La 5d": {"electrons_per_atom": 1.9, "centre_eV": null, "lower_mark_eV": null, "upper_mark_eV": -0.6}, "La 4f": {"electrons_per_atom": 0.3, "centre_eV": -2.54, "lower_mark_eV": -4.8, "upper_mark_eV": -0.2}, "Hf 5d": {"electrons_per_atom": 2.8, "centre_eV": null, "lower_mark_eV": null, "upper_mark_eV": -0.4}, "Se 4p": {"electrons_per_atom": 4.5, "centre_eV": -4.16, "lower_mark_eV": -5.8, "upper_mark_eV": -2.6}}, "states_at_the_fermi_level_per_eV_per_atom": 0.31, "mean_states_per_eV_per_atom_in_ranges_from_the_fermi_level": {"−1.5 to 0 eV": 0.15, "−0.3 to 0 eV": 0.3, "0 to 0.3 eV": 0.4, "0 to 1.5 eV": 0.51}, "shares_at_the_fermi_level_percent": {"Hf 5d": 67, "Se 4p": 16, "La 5d": 8, "La 4f": 4, "the rest": 5}, "states_at_the_fermi_level_per_eV_per_atom_of_its_element": {"La 5d": 0.34, "La 4f": 0.14, "Hf 5d": 0.66, "Se 4p": 0.079}}, "structure": {"cell": {"a": 7.498, "c": 20.905}, "sites": [["La", "3a", 0, 0, 0], ["Hf", "3b", 0, 0, 0.5], ["Hf", "9d", 0.5, 0, 0.5], ["Se", "6c", 0, 0, 0.2416], ["Se", "18h", 0.1616, 0.8384, 0.5765]], "relaxed_in": "r²SCAN+rVV10", "starting_structure": "a calculated one from the Alexandria database"}, "ground_state": {"method": "r²SCAN+rVV10", "program": "our DFT code", "energy_above_hull_meV_per_atom": 27, "magnetic_order": "none"}, "notes_on_the_results": {"notes": ["Part of La 5d lies far down, among the s bands, which pull its lower mark down to −12.8 eV, and can pull its centre too, which comes out at −4.82 eV, so neither is given as a value.", "Part of Hf 5d lies far down, among the s bands, which pull its lower mark down to −10.9 eV, and can pull its centre too, which comes out at −4.18 eV, so neither is given as a value.", "Within 1.5 eV of the Fermi level the density of states, per eV and atom and averaged over about 0.1 eV, is highest (0.67) at +0.55 eV. Unaveraged, it is under 0.002, as in a gap or a very light band, from about −1.63 to −1.08 eV."]}, "run_times": {"this_property": ["Our DFT code, r²SCAN+rVV10 single point with density of states (13 atoms, 6×6×6 k-mesh, 11×11×11 k-mesh for the density of states): 39 s on 16 vCPUs (AMD EPYC)."]}}